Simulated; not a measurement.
{"formula": "C20H20AgF6N4P", "space_group": "I-4", "property": "Bader charges", "method": {"name": "r²SCAN+rVV10, with Bader's analysis of the density", "program": "our DFT code", "known_error": "In our tests on over 100 crystals, our DFT code's and VASP's mean charges of an element differed by 0.01 e in the median, and by about 0.3 e at most, in perchlorates, where our DFT code's match a calculation with all the electrons."}, "notes": ["Sites are numbered by element in the order of the structure's list, and are given only where an element's atoms differ by 0.05 e or more.", "A Bader charge is not an oxidation state: in a salt it's usually smaller, and in an alloy it also counts how the atoms share the space.", "Our own script averages the atoms' charges, and gives any maximum of the density on a bond between two like atoms of a non-metal or metalloid to those atoms.", "The remaining notes are on the crystal's structure and ground state.", "r²SCAN+rVV10 puts Cu's and Ag's filled d levels too high, so such a compound's gap is typically 0.6 to 1.1 eV too narrow, and can close."], "structure": {"cell": {"a": 13.404, "c": 5.838}, "sites": [["Ag", "2a", 0, 0, 0], ["C", "8g", 0.0657, 0.2174, 0.8347], ["C", "8g", 0.0962, 0.2912, 0.6838], ["C", "8g", 0.0957, 0.8533, 0.3711], ["C", "8g", 0.1543, 0.2642, 0.4961], ["C", "8g", 0.1647, 0.8194, 0.5303], ["P", "2c", 0, 0.5, 0.25], ["N", "8g", 0.0893, 0.1208, 0.8076], ["H", "8g", 0.0199, 0.2358, 0.9822], ["H", "8g", 0.0175, 0.8343, 0.3866], ["H", "8g", 0.0738, 0.3678, 0.7121], ["H", "8g", 0.1399, 0.7741, 0.6726], ["H", "8g", 0.1774, 0.3199, 0.3724], ["F", "4f", 0, 0.5, 0.5261], ["F", "8g", 0.0211, 0.6191, 0.2495]], "relaxed_in": "r²SCAN+rVV10", "starting_structure": "a measured one from the Crystallography Open Database"}, "values": {"mean_charges_e": {"Ag": 0.61, "C": 0.19, "P": 4.0, "N": -1.31, "H": 0.09, "F": -0.83}, "charges_of_unlike_sites_e": {"C1": 0.52, "C2": -0.03, "C3": 0.53, "C4": -0.04, "C5": -0.04}, "mean_basin_volumes_Å3": {"Ag": 23.4, "C": 11.1, "P": 2.1, "N": 14.5, "H": 6.4, "F": 14.8}}, "ground_state": {"method": "r²SCAN+rVV10", "program": "our DFT code", "energy_above_hull_meV_per_atom": 207, "magnetic_order": "none"}, "notes_on_the_results": {"notes": ["The remaining notes are on the crystal's structure and ground state.", "Its volume ends 6% smaller than in the measured structure from which it began. The calculation leaves out thermal and zero-point expansion."]}, "run_times": {"this_property": ["Our DFT code, r²SCAN+rVV10 single point with Bader charges (52 atoms, 81 k-points): 24 s on 16 vCPUs (AMD EPYC)."]}}